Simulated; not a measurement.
{"formula": "Ba2Rh3AuSn4", "space_group": "P-4m2", "property": "Mössbauer parameters", "of": {"nucleus": "119Sn"}, "method": {"name": "r²SCAN", "program": "dft", "known_error": "In our tests its isomer shifts missed 27 measured ones by 0.12 mm/s on average, and its splittings were typically a quarter off, and too large for tin(II)."}, "notes": ["The parameters are for atoms at rest. Velocities are for the γ ray of 23.87 keV. The splitting has the sign of eQVzz, for the excited level's tabulated quadrupole moment Q of −132 mb (Stone, IAEA, INDC(NDS)-0833, 2021). A site's number counts its element's sites in the structure's order.", "The isomer shift is against CaSnO₃ or SnO₂, from the density at the nucleus by a straight line that is fitted to the measured shifts of 27 sites. How well it ranks similar crystals hasn't been tested.", "Spin–orbit coupling is left out, which can move the gradients at and beside Au and Sn. In our tests it moved some heavy elements' by next to nothing, and Bi's in Bi₂Se₃ by over half.", "Where the asymmetry is near 1, the signs and Vzz's axis say little."], "structure": {"cell": {"a": 4.759, "c": 10.625}, "sites": [["Ba", "2g", 0, 0.5, 0.2452], ["Rh", "1a", 0, 0, 0], ["Rh", "2g", 0, 0.5, 0.6212], ["Au", "1b", 0.5, 0.5, 0], ["Sn", "1c", 0.5, 0.5, 0.5], ["Sn", "1d", 0, 0, 0.5], ["Sn", "2g", 0, 0.5, 0.8728]], "relaxed_in": "r²SCAN", "starting_structure": "a calculated one from the Alexandria database"}, "values": {"sites": {"Sn1": {"isomer_shift_mm_per_s": 1.86, "quadrupole_splitting_mm_per_s": 0.51, "Vzz_1e21_V_per_m2": -6.19, "asymmetry": 0, "Vzz_axis": "along c"}, "Sn2": {"isomer_shift_mm_per_s": 1.87, "quadrupole_splitting_mm_per_s": 0.6, "Vzz_1e21_V_per_m2": -7.2, "asymmetry": 0, "Vzz_axis": "along c"}, "Sn3": {"isomer_shift_mm_per_s": 1.87, "quadrupole_splitting_mm_per_s": -0.49, "Vzz_1e21_V_per_m2": 5.31, "asymmetry": 0.87, "Vzz_axis": "at right angles to c"}}, "mean_isomer_shift_mm_per_s": 1.87}, "ground_state": {"method": "r²SCAN", "program": "dft", "energy_above_hull_meV_per_atom": 62, "magnetic_order": "none"}, "notes_on_the_results": {"notes": ["By Löwdin's projections, Sn1's valence shell holds 1.37 s and 2.57 p electrons, of which the p orbital along the axis of Vzz holds 0.92 electrons, and the two across it 0.82 each on average; Sn2's valence shell holds 1.37 s and 2.56 p electrons, of which the p orbital along the axis of Vzz holds 0.92 electrons, and the two across it 0.82 each on average; Sn3's valence shell holds 1.41 s and 2.75 p electrons, of which the p orbital along the axis of Vzz holds 0.94 electrons, and the two across it 0.90 each on average. These counts move charge from anions to cations, so they compare only between sites with like neighbours, and to about 0.03 electron. In our tests an imbalance of under 0.2 electron followed the gradient poorly. In a few test crystals an s electron was worth about +3.6 mm/s of shift, and a p electron −0.4."]}, "run_times": {"this_property": ["r²SCAN single point with electric field gradients (10 atoms, 1,620 k-points): 33 s on 16 vCPUs (AMD EPYC).", "r²SCAN single point with electric field gradients (10 atoms, 768 k-points): 73 s on 4 vCPUs (Intel Xeon).", "r²SCAN single point (10 atoms, 384 k-points): 47 s on 4 vCPUs (Intel Xeon).", "Together these used 17 vCPU-minutes."]}}